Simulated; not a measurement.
{"formula": "C24H36CoN2O8", "space_group": "P1", "property": "magnetic ground state among collinear orders", "method": {"name": "r²SCAN+rVV10", "program": "dft", "known_error": "On insulators without a U in our tests, it told rightly whether a magnet has a net moment or is an antiferromagnet in 124 of 135, missed measured ordered moments by 0.4 μB on average, and gave an order to 9 of 22 that really have none. Its competing phases and elements may have used any of our builds. Put on one zero, their energies agreed within 0.13 meV per atom in nine of ten, but about one magnetic run in fifty ended in another state."}, "notes": ["The moments are spins alone, and a site's is that within a sphere whose radius is about 0.4 of its atom's shortest bond.", "A label such as N1 counts that element's sites, in the structure's order.", "Without a U, the gap in r²SCAN+rVV10 of a compound with moments on an open d shell can be several times too narrow."], "caution": "Some of these results are doubtful; see the notes after them.", "structure": {"cell": {"a": 7.092, "b": 8.573, "c": 10.73, "alpha": 71.39, "beta": 82.98, "gamma": 84.19}, "sites": [["N", "1a", -0.0113, -0.01, 0.0011], ["N", "1a", 0.2446, 0.439, 0.7559], ["H", "1a", -0.011, 0.8551, 0.2046], ["H", "1a", 0.0523, 0.6203, 0.8032], ["H", "1a", 0.1815, 0.6285, 0.5798], ["H", "1a", 0.168, 0.8456, 0.9038], ["H", "1a", 0.2157, 0.5231, 0.9214], ["H", "1a", 0.248, 0.4673, 0.4269], ["H", "1a", 0.2938, 0.6732, 0.7697], ["H", "1a", 0.287, 0.9491, 0.6631], ["H", "1a", 0.2948, 0.2845, 0.5554], ["H", "1a", 0.2671, 0.7283, 0.1084], ["H", "1a", 0.3376, 0.195, 0.0709], ["H", "1a", 0.3416, 0.8317, 0.2092], ["H", "1a", 0.3696, 0.92, 0.0344], ["H", "1a", 0.4403, 0.1364, 0.2474], ["H", "1a", 0.4493, 0.4483, 0.5108], ["H", "1a", 0.4918, 0.397, 0.8508], ["H", "1a", 0.5226, 0.063, 0.4765], ["H", "1a", 0.5373, 0.4677, 0.678], ["H", "1a", 0.5442, 0.5207, 0.0208], ["H", "1a", 0.5822, 0.8152, 0.3434], ["H", "1a", 0.6338, 0.7511, 0.8161], ["H", "1a", 0.6342, 0.6529, 0.1839], ["H", "1a", 0.6408, 0.9352, 0.7314], ["H", "1a", 0.7423, 0.5133, 0.958], ["H", "1a", 0.7066, 0.9958, 0.9577], ["H", "1a", 0.7275, 0.9569, 0.1266], ["H", "1a", 0.7373, 0.7181, 0.5505], ["H", "1a", 0.8299, 0.3909, 0.2391], ["H", "1a", 0.8469, 0.235, 0.7067], ["H", "1a", 0.8905, 0.5066, 0.7054], ["H", "1a", 0.8787, 0.975, 0.392], ["H", "1a", 0.9598, 0.9033, 0.6199], ["H", "1a", 0.9483, 0.1548, 0.1693], ["H", "1a", 0.9822, 0.2911, 0.449], ["H", "1a", 0.9402, 0.9047, 0.8461], ["H", "1a", 0.9633, 0.745, 0.9979], ["Co", "1a", 0.1058, 0.2182, 0.8755], ["C", "1a", 0.0211, 0.9929, 0.4101], ["C", "1a", 0.0174, 0.8625, 0.9341], ["C", "1a", 0.0673, 0.9524, 0.5393], ["C", "1a", 0.0816, 0.9383, 0.1277], ["C", "1a", 0.0917, 0.0951, 0.1669], ["C", "1a", 0.154, 0.0583, 0.3033], ["C", "1a", 0.1796, 0.4937, 0.6189], ["C", "1a", 0.1996, 0.5724, 0.8158], ["C", "1a", 0.2488, 0.977, 0.5632], ["C", "1a", 0.277, 0.8499, 0.118], ["C", "1a", 0.3015, 0.4179, 0.5238], ["C", "1a", 0.3351, 0.0835, 0.3281], ["C", "1a", 0.3818, 0.0422, 0.4576], ["C", "1a", 0.4487, 0.388, 0.7591], ["C", "1a", 0.4872, 0.2076, 0.7664], ["C", "1a", 0.6735, 0.7022, 0.364], ["C", "1a", 0.6997, 0.6111, 0.276], ["C", "1a", 0.7295, 0.2105, 0.0077], ["C", "1a", 0.761, 0.6479, 0.4809], ["C", "1a", 0.7831, 0.0288, 0.0272], ["C", "1a", 0.8111, 0.463, 0.307], ["C", "1a", 0.8755, 0.501, 0.511], ["C", "1a", 0.8977, 0.4075, 0.4242], ["C", "1a", 0.972, 0.4474, 0.6368], ["O", "1a", 0.1993, 0.2107, 0.0632], ["O", "1a", 0.3529, 0.1135, 0.8174], ["O", "1a", 0.5661, 0.2499, 0.0506], ["O", "1a", 0.6442, 0.5935, 0.9771], ["O", "1a", 0.6492, 0.1562, 0.7293], ["O", "1a", 0.6567, 0.8234, 0.7257], ["O", "1a", 0.8514, 0.3141, 0.9456], ["O", "1a", 0.9789, 0.272, 0.6977]], "relaxed_in": "r²SCAN+rVV10", "starting_structure": "a measured one from the Crystallography Open Database"}, "values": {"magnetic_order": "ferromagnetic", "kind_of_order_is_decided_in_this_method": false, "net_moment_μB_per_formula_unit": 3.0, "magnetisation_T": 0.057, "site_moments_μB": {"N1": 0.04, "N2": 0.04, "Co": 2.53, "O2": 0.04, "O7": 0.03}, "list_of_orders": [{"order": "spins opposed in all of the Co–Co pairs at 7.09 Å, all at 8.57 Å and all at 10.73 Å", "energy_meV_per_magnetic_atom": -0.2}, {"order": "spins opposed in all of the Co–Co pairs at 7.09 Å, all at 8.57 Å and none at 10.73 Å", "energy_meV_per_magnetic_atom": -0.2}, {"order": "spins opposed in all of the Co–Co pairs at 7.09 Å, none at 8.57 Å and all at 10.73 Å", "energy_meV_per_magnetic_atom": -0.1}, {"order": "spins opposed in all of the Co–Co pairs at 7.09 Å, none at 8.57 Å and none at 10.73 Å", "energy_meV_per_magnetic_atom": -0.1}, {"order": "parallel spins", "energy_meV_per_magnetic_atom": 0}]}, "ground_state": {"method": "r²SCAN+rVV10", "program": "dft", "energy_above_hull_meV_per_atom": 138}, "notes_on_the_results": {"notes": ["By their coarse meshes of k-points, the list's energies can be several meV off.", "Its volume ends 7% smaller than in the measured structure from which it began. The calculation leaves out thermal and zero-point expansion.", "The magnetic order is undecided, since the lowest states are too close to rank with confidence. One of them has opposed spins and no net moment, and the values are for another. The spins lie 7.1 Å or more apart and hardly couple, so they would be paramagnetic at all but the lowest temperatures.", "No state is clearly lower than this one, of those found from nine collinear starts. The list's distances and energies, per Co, are from rougher runs with fewer k-points, on the structure relaxed from parallel spins. With the full k-points, and relaxed only where that promised a gain, the best other state lies 0.1 meV per Co lower. That is so slight that parallel spins are shown by convention. The list leaves out further states, from 0.0 up.", "Other spin states of Co were relaxed from the one that is given, of a net 3 μB per Co, with any net moment held. They kept its symmetry, so another distortion could lower them. The state of 1 μB lies 157 meV per Co higher."]}}